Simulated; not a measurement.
{"formula": "Y2Fe4Co13", "space_group": "R3m", "property": "magnetocrystalline anisotropy and orbital moments", "method": {"name": "r²SCAN with spin–orbit coupling, in the projected form, by second variation, summed by tetrahedra, without the spins' canting", "program": "dft", "known_error": "On 20 ferromagnetic metals in our tests, given their measured structures and orders, it had the measured easy direction for 16 and the anisotropy constant within a factor of two for 10, but another order can reverse its sign. r²SCAN has no unique form for spins that can tilt. On 60 random magnets with small cells, in the DFT code but with smearing, older PAW data and coarser k-meshes, the spin–orbit part in its multicollinear form, which we trust less, differed from the projected form's by a median of 21%, and had the other sign for 6."}, "notes": ["The anisotropy field is 2K/M, the magnetic hardness is √(K/μ₀M²), and the bound on the energy product is for a coercivity as large as that field.", "The anisotropy is for 0 K, and includes the dipolar energy. We haven't tested the orbital moments against measurements.", "An element's sites are numbered as they come in the structure.", "The remaining notes are on the crystal's structure and ground state.", "r²SCAN puts the magnetic metals Cr, Fe and Co too low in energy beside many of their compounds, so one that has been made can seem unstable, most of all where that element is among its competing phases.", "r²SCAN can give a metal moments that are too large, or that the real one lacks, and can choose the wrong order."], "structure": {"cell": {"a": 8.32, "c": 12.248}, "sites": [["Y", "3a", 0, 0, 0], ["Y", "3a", 0, 0, 0.3177], ["Fe", "3a", 0, 0, 0.5679], ["Fe", "9b", 0.1701, 0.8299, 0.4939], ["Co", "3a", 0, 0, 0.7559], ["Co", "9b", 0.1675, 0.8325, 0.1491], ["Co", "9b", 0.1689, 0.8311, 0.8338], ["Co", "18c", -0.0012, 0.2889, 0.6599]], "relaxed_in": "r²SCAN", "starting_structure": "a guess, made by putting other elements into another crystal's structure, and relaxing or resizing it with learned potentials"}, "values": {"anisotropy_constant_MJ_per_m3": 0.36, "anisotropy_energy_meV_per_magnetic_atom": 0.032, "easy_axis": "c", "direction_is_clear_of_the_k_point_error": true, "anisotropy_field_T": 0.59, "magnetic_hardness_parameter": 0.44, "bound_on_the_energy_product_kJ_per_m3": 441, "spin_magnetisation_T": 1.53, "orbital_moments_μB": {"spins along c": {"Y1": -0.022, "Y2": -0.021, "Fe1": 0.066, "Fe2": 0.054, "Co1": 0.06, "Co2": 0.098, "Co3": 0.098, "Co4": 0.095}, "spins along a": {"Y1": -0.021, "Y2": -0.021, "Fe1": 0.063, "Fe2": 0.053, "Co1": 0.091, "Co2": 0.092, "Co3": 0.09, "Co4": 0.089}}}, "ground_state": {"method": "r²SCAN", "program": "dft", "energy_above_hull_meV_per_atom": 62, "magnetic_order": "ferromagnetic"}, "notes_on_the_results": {"notes": ["Spin–orbit coupling is added to the collinear state by second variation. In r²SCAN the spin moments within atomic spheres are Y1 −0.30, Y2 −0.30, Fe1 3.01, Fe2 2.78, Co1 1.87, Co2 1.90, Co3 1.89, Co4 1.88 μB. The magnetic atoms are taken to be those of Fe1, Fe2, Co1, Co2, Co3 and Co4.", "The easy axis is c. Spins at right angles to it, along a, cost 0.0322 meV per magnetic atom more, so K = 0.359 MJ/m³, to within about 0.113 from the k-points and how they are summed.", "In meV per magnetic atom, the energy along a less that along c is made of +0.051 from spin–orbit coupling in second variation with smearing, −0.020 from removing the smearing and +0.002 from the dipolar fields between the atoms (without a sample's shape). Half the change in each element's spin–orbit energy is Y +0.000, Fe −0.004, Co +0.055. That splits what two elements cause together equally between them, and would add up to the first part if second order were exact.", "Orbital moments are means over a site's atoms, projected on orthogonalised (Löwdin) atomic orbitals, in second variation, and positive where parallel to the atom's spin.", "The dipolar part is summed over the spin density of the run without spin–orbit coupling. It leaves out each atom's field on itself, taking an atom to be all the points that lie nearest to it. With touching spheres as the atoms, it would be +0.0018 meV per magnetic atom, in place of +0.0017.", "In its projected form, r²SCAN sees the spin density only along the direction that is being tested, so a tilt of the spins away from that direction has no exchange field. Symmetry lets the spins cant when they lie along some of these directions. The projected form leaves out the energy of that canting, which can exceed the whole anisotropy, and reverse its sign.", "The finest k-mesh has 4,725 points. The directions' energies are summed on it by tetrahedra, which have no smearing but converge more slowly with the k-mesh. The density, the spin and orbital moments and the elements' shares have a Gaussian smearing of 0.1 eV. The PAW data and the cutoff, of 561 eV, are the defaults of the DFT code."]}, "run_times": {"this_property": ["r²SCAN single point (19 atoms, 175 k-points, spin-polarised): 2.0 min on 8 vCPUs (Intel Xeon).", "NumPy and SciPy, dipolar sum over the spin density: 10 s on 8 vCPUs (Intel Xeon).", "r²SCAN single point with force-theorem magnetic anisotropy, continued from the converged state, 2 runs (19 atoms, 175 k-points, spin-polarised): 9.9 min (1,400-point k-mesh for the non-self-consistent bands) and 24 min (4,725-point k-mesh for the non-self-consistent bands) on 8 vCPUs (Intel Xeon).", "Together these used 4.9 vCPU-hours."]}}